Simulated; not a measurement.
{"formula": "La2ScRh3As4", "space_group": "P-4m2", "property": "orbital make-up of the electronic states", "method": {"name": "r²SCAN, with Löwdin's projections of the states", "program": "our DFT code", "known_error": "In our tests on 61 crystals, our DFT code and VASP agreed within 0.05 eV on a centre and 1 point on a share nine times in ten, but another choice of orbitals often changes a share by 10 to 60% of itself, and typically moves a centre by 0.1 eV, or by 0.3 for an early metal's d and 0.7 for a metal's p."}, "notes": ["Our DFT code projects the states on free atoms' orbitals, made orthogonal by Löwdin's method, and our own script averages over energy, so counts and shares are approximate.", "A shell's centre is the mean energy of the middle 80% of its filled states, over all its element's atoms, and its marks are the means around their 10% and 90% points. Its count includes its share of the bonds, so a formally empty shell has one too.", "Energies are from the Fermi level, and states are counted down to −12 eV, or −17 for La 5d, Sc 3d, As 4s and As 4p. A shell may have gaps between its marks, so its centre is a mean and needn't be a level. Weight in a distant band can pull a mark far out, and the centre too.", "Densities of states are of both spins, and are converged to about 5%, except beside narrow peaks and in dips. Those at the Fermi level are averaged over about 0.1 eV, so beside a steep edge they take in its tail.", "The rest of the states lies in shells that aren't named, such as most elements' outer s, or in no orbital, as between the atoms. Most metals' empty p shells aren't projected on, so their neighbours' counts and shares take in part of that weight.", "The d shells of La and Sc are wide enough to take in part of the neighbours' states, so their weight in the filled states and at the Fermi level can be too high.", "The f shell of La is empty in the free atom, so its count is mixed in from other states, and its weight in the filled states and at the Fermi level depends much on the projection."], "structure": {"cell": {"a": 4.339, "c": 10.478}, "sites": [["La", "2g", 0, 0.5, 0.2713], ["Sc", "1a", 0, 0, 0], ["Rh", "1b", 0.5, 0.5, 0], ["Rh", "2g", 0, 0.5, 0.6095], ["As", "1c", 0.5, 0.5, 0.5], ["As", "1d", 0, 0, 0.5], ["As", "2g", 0, 0.5, 0.8513]], "relaxed_in": "r²SCAN", "starting_structure": "a calculated one from the Alexandria database"}, "values": {"filled_shells": {"La 5d": {"electrons_per_atom": 2.1, "centre_eV": -2.78, "lower_mark_eV": null, "upper_mark_eV": -0.6}, "La 4f": {"electrons_per_atom": 0.2, "centre_eV": -1.76, "lower_mark_eV": -5.0, "upper_mark_eV": -0.3}, "Sc 3d": {"electrons_per_atom": 1.8, "centre_eV": -2.17, "lower_mark_eV": -6.5, "upper_mark_eV": -0.3}, "Rh 4d": {"electrons_per_atom": 8.3, "centre_eV": -2.66, "lower_mark_eV": -5.0, "upper_mark_eV": -1.0}, "As 4s": {"electrons_per_atom": 1.5, "centre_eV": -11.58, "lower_mark_eV": -12.7, "upper_mark_eV": -7.8}, "As 4p": {"electrons_per_atom": 3.5, "centre_eV": -3.81, "lower_mark_eV": -5.9, "upper_mark_eV": -1.1}}, "states_at_the_fermi_level_per_eV_per_atom": 0.42, "mean_states_per_eV_per_atom_in_ranges_from_the_fermi_level": {"−1.5 to 0 eV": 0.66, "−0.3 to 0 eV": 0.44, "0 to 0.3 eV": 0.39, "0 to 1.5 eV": 0.48}, "shares_at_the_fermi_level_percent": {"Rh 4d": 36, "As 4p": 22, "La 5d": 16, "Sc 3d": 15, "La 4f": 4, "As 4s": 3, "the rest": 5}, "states_at_the_fermi_level_per_eV_per_atom_of_its_element": {"La 5d": 0.33, "La 4f": 0.089, "Sc 3d": 0.62, "Rh 4d": 0.5, "As 4s": 0.03, "As 4p": 0.23}}, "ground_state": {"method": "r²SCAN", "program": "our DFT code", "energy_above_hull_meV_per_atom": 105, "magnetic_order": "none"}, "notes_on_the_results": {"notes": ["Part of La 5d lies far down, among the s bands, which pull its lower mark down to −8.7 eV, so that isn't given as a value.", "Within 1.5 eV of the Fermi level the density of states, per eV and atom and averaged over about 0.1 eV, is highest (1.18) at +1.20 eV. It stays above half of that from +0.98 to +1.33 eV. Within 1.5 eV of the Fermi level it is lowest (0.22) at +0.55 eV."]}, "run_times": {"this_property": ["Our DFT code, r²SCAN single point with density of states (10 atoms, 256 k-points, 1,575-point k-mesh for the density of states): 31 s on 16 vCPUs (AMD EPYC)."]}}